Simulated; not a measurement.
{"series": "Ions by the loss of PMe3 from Ru(CO)ₙ(PMe3), in the gas", "what_changes": "the number of CO ligands, n", "about": "These values are gathered from the members' own records, and the series may have further members that aren't given here. A pair of members is compared in the methods that have both. The methods disagree on it if two put it in opposite orders, each by more than any stated margin, and it's otherwise too close to tell if one is within that margin. Signs are counted likewise. A percentage is null where the mean size is within the margin. Agreement between methods doesn't show that they're right.", "quantities": [{"quantity": "the threshold at 0 K of dissociative ionisation, in eV", "methods_and_checks": ["A threshold is the least energy that an electron has to bring for the parts at rest, with no barrier or resonance calculated, and a negative one means that the step gives out energy. Single points in PySCF, in a triple-zeta basis with diffuse functions (quadruple zeta for CCSD(T)), on ωB97X-D3(BJ) structures, with a shared spin–orbit shift and, unless the value is vertical, zero-point energy. A member may never have been made. Each ion has the lowest form that any start reached. Other isomers weren't searched for, and may lie lower. The check that follows covers only the members that are marked as within it. On 16 measured thresholds of dissociative ionisation (of halomethanes, three hydrides and three carbonyls), ωB97M-V is off by a mean of 0.25 eV (2.1%), which passes the limit of 3% that was set beforehand, as do its trends."], "members": [{"member": "e⁻ + Ru(PMe3) → Ru⁺ + PMe3 + 2 e⁻", "note": "CCSD(T) is unsure, since its triples move it by 0.61 eV for this value. In the reference determinant of B2GP-PLYP-D3(BJ), Ru(PMe3) is a mixture of spins (⟨S²⟩ is 2.30, against 2.00 for a pure triplet), which makes B2GP-PLYP-D3(BJ) less sure. Its own record has more doubts.", "ωB97M-V": 8.49, "PBE0-D3(BJ)": 8.78, "r²SCAN-D4": 9.06, "B2GP-PLYP-D3(BJ)": 8.77, "CCSD(T)": 8.83}, {"member": "e⁻ + Ru(CO)(PMe3) → Ru(CO)⁺ + PMe3 + 2 e⁻", "note": "ωB97M-V is 0.63 eV from CCSD(T) for this value, so the main value is unsure. CCSD(T) is unsure, since its triples move it by 0.92 eV for this value. Its own record has more doubts.", "ωB97M-V": 8.96, "PBE0-D3(BJ)": 9.38, "r²SCAN-D4": 9.73, "B2GP-PLYP-D3(BJ)": 9.95, "CCSD(T)": 9.6}, {"member": "e⁻ + Ru(CO)2(PMe3) → Ru(CO)2⁺ + PMe3 + 2 e⁻", "note": "ωB97M-V lies 0.39 eV outside the other functionals' range for this value, so the main value is unsure. In smaller compounds of transition metals where it did so, CCSD(T) usually lay towards the others.", "ωB97M-V": 9.04, "PBE0-D3(BJ)": 9.42, "r²SCAN-D4": 9.58, "B2GP-PLYP-D3(BJ)": 9.97}, {"member": "e⁻ + Ru(CO)3(PMe3) → Ru(CO)3⁺ + PMe3 + 2 e⁻", "note": "ωB97M-V lies 0.50 eV outside the other functionals' range for this value, so the main value is unsure. In smaller compounds of transition metals where it did so, CCSD(T) usually lay towards the others.", "ωB97M-V": 9.2, "PBE0-D3(BJ)": 9.7, "r²SCAN-D4": 9.93, "B2GP-PLYP-D3(BJ)": 10.23}, {"member": "e⁻ + Ru(CO)4(PMe3) → Ru(CO)4⁺ + PMe3 + 2 e⁻", "note": "ωB97M-V lies 0.47 eV outside the other functionals' range for this value, so the main value is unsure. In smaller compounds of transition metals where it did so, CCSD(T) usually lay towards the others.", "ωB97M-V": 9.02, "PBE0-D3(BJ)": 9.5, "r²SCAN-D4": 9.73, "B2GP-PLYP-D3(BJ)": 9.99}], "agreement": {"margin": 0.05, "all methods": {"on_each_member's_sign": {"agree": 5, "disagree": 0}, "on_each_pair's_order": {"agree": 7, "disagree": 1, "too_close_to_tell": 2}}, "PBE0-D3(BJ) against ωB97M-V": {"on_each_member's_sign": {"agree": 5, "disagree": 0}, "on_each_pair's_order": {"agree": 8, "disagree": 0, "too_close_to_tell": 2}, "mean_difference": 0.414, "mean_absolute_difference_as_percent_of_the_mean_size": 4.6, "mean_absolute_difference_in_changes_between_members_as_percent_of_their_mean_size": 34.7}, "r²SCAN-D4 against ωB97M-V": {"on_each_member's_sign": {"agree": 5, "disagree": 0}, "on_each_pair's_order": {"agree": 7, "disagree": 1, "too_close_to_tell": 2}, "mean_difference": 0.664, "mean_absolute_difference_as_percent_of_the_mean_size": 7.4, "mean_absolute_difference_in_changes_between_members_as_percent_of_their_mean_size": 41.3}, "B2GP-PLYP-D3(BJ) against ωB97M-V": {"on_each_member's_sign": {"agree": 5, "disagree": 0}, "on_each_pair's_order": {"agree": 7, "disagree": 0, "too_close_to_tell": 3}, "mean_difference": 0.84, "mean_absolute_difference_as_percent_of_the_mean_size": 9.4, "mean_absolute_difference_in_changes_between_members_as_percent_of_their_mean_size": 104.0}, "CCSD(T) against ωB97M-V": {"on_each_member's_sign": {"agree": 2, "disagree": 0}, "on_each_pair's_order": {"agree": 1, "disagree": 0}, "mean_difference": 0.49, "mean_absolute_difference_as_percent_of_the_mean_size": 5.6, "mean_absolute_difference_in_changes_between_members_as_percent_of_their_mean_size": 63.8}}}, {"quantity": "the threshold at 0 K of dissociative attachment, with the electron on what remains, in eV", "methods_and_checks": ["A threshold is the least energy that an electron has to bring for the parts at rest, with no barrier or resonance calculated, and a negative one means that the step gives out energy. Single points in PySCF, in a triple-zeta basis with diffuse functions (quadruple zeta for CCSD(T)), on ωB97X-D3(BJ) structures, with a shared spin–orbit shift and, unless the value is vertical, zero-point energy. A member may never have been made. Each ion has the lowest form that any start reached. Other isomers weren't searched for, and may lie lower. Thresholds of attachment aren't checked against measurements."], "members": [{"member": "e⁻ + Ru(PMe3) → Ru⁻ + PMe3", "note": "In the reference determinant of B2GP-PLYP-D3(BJ), Ru(PMe3) is a mixture of spins (⟨S²⟩ is 2.30, against 2.00 for a pure triplet), which makes B2GP-PLYP-D3(BJ) less sure. One determinant may give only part of the spin–orbit lowering of the free Ru⁻, so thresholds that produce it may be too high.", "ωB97M-V": 0.67, "PBE0-D3(BJ)": 0.7, "r²SCAN-D4": 0.71, "B2GP-PLYP-D3(BJ)": 0.75, "CCSD(T)": 0.59}, {"member": "e⁻ + Ru(CO)(PMe3) → Ru(CO)⁻ + PMe3", "note": "The triplet of Ru(CO)(PMe3) lies too close to its singlet to be sure of its spin. In the reference determinant of CCSD(T), Ru(CO)⁻ is a mixture of spins (⟨S²⟩ is 1.14, against 0.75 for a pure doublet), which makes CCSD(T) and B2GP-PLYP-D3(BJ) less sure.", "ωB97M-V": 0.65, "PBE0-D3(BJ)": 0.76, "r²SCAN-D4": 0.74, "B2GP-PLYP-D3(BJ)": 1.19, "CCSD(T)": 0.73}, {"member": "e⁻ + Ru(CO)2(PMe3) → Ru(CO)2⁻ + PMe3", "ωB97M-V": 0.65, "PBE0-D3(BJ)": 0.61, "r²SCAN-D4": 0.48, "B2GP-PLYP-D3(BJ)": 0.78}, {"member": "e⁻ + Ru(CO)3(PMe3) → Ru(CO)3⁻ + PMe3", "ωB97M-V": 0.47, "PBE0-D3(BJ)": 0.42, "r²SCAN-D4": 0.24, "B2GP-PLYP-D3(BJ)": 0.44}, {"member": "e⁻ + Ru(CO)4(PMe3) → Ru(CO)4⁻ + PMe3", "ωB97M-V": 0.18, "PBE0-D3(BJ)": 0.09, "r²SCAN-D4": -0.11, "B2GP-PLYP-D3(BJ)": 0.24}], "agreement": {"margin": 0.05, "all methods": {"on_each_member's_sign": {"agree": 4, "disagree": 1}, "on_each_pair's_order": {"agree": 7, "disagree": 0, "too_close_to_tell": 3}}, "PBE0-D3(BJ) against ωB97M-V": {"on_each_member's_sign": {"agree": 5, "disagree": 0}, "on_each_pair's_order": {"agree": 7, "disagree": 0, "too_close_to_tell": 3}, "mean_difference": -0.008, "mean_absolute_difference_as_percent_of_the_mean_size": 12.2, "mean_absolute_difference_in_changes_between_members_as_percent_of_their_mean_size": 41.4}, "r²SCAN-D4 against ωB97M-V": {"on_each_member's_sign": {"agree": 4, "disagree": 1}, "on_each_pair's_order": {"agree": 7, "disagree": 0, "too_close_to_tell": 3}, "mean_difference": -0.112, "mean_absolute_difference_as_percent_of_the_mean_size": 31.3, "mean_absolute_difference_in_changes_between_members_as_percent_of_their_mean_size": 88.8}, "B2GP-PLYP-D3(BJ) against ωB97M-V": {"on_each_member's_sign": {"agree": 5, "disagree": 0}, "on_each_pair's_order": {"agree": 7, "disagree": 0, "too_close_to_tell": 3}, "mean_difference": 0.156, "mean_absolute_difference_as_percent_of_the_mean_size": 32.1, "mean_absolute_difference_in_changes_between_members_as_percent_of_their_mean_size": 104.3}, "CCSD(T) against ωB97M-V": {"on_each_member's_sign": {"agree": 2, "disagree": 0}, "on_each_pair's_order": {"agree": 0, "disagree": 0, "too_close_to_tell": 1}, "mean_difference": 0.0, "mean_absolute_difference_as_percent_of_the_mean_size": 12.1, "mean_absolute_difference_in_changes_between_members_as_percent_of_their_mean_size": null}}}]}